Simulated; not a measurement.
{"formula": "Cu4CoGe2S7", "space_group": "C2", "property": "effective masses", "method": {"name": "r²SCAN without spin–orbit coupling or phonons, as the bare bands' conductivity masses, averaged over each edge's carriers at 300 K", "program": "The DFT code and BoltzTraP2 26.3.1", "known_error": "We have no test on magnets, whose masses depend strongly on the functional."}, "notes": ["A carrier's mass is the harmonic mean over directions.", "The distance to the next band is the least at one k-point, among the states within 0.1 eV of the edge.", "The moments are held in their order, which a real crystal may have lost at 300 K. Another order, even of nearly the same energy, can halve or double a heavy mass.", "The remaining notes are on the crystal's structure and ground state.", "r²SCAN can choose the wrong magnetic order, or give one to a crystal that really has none."], "caution": "Some of these results are doubtful; see the notes after them.", "values": {"electron_mass_mₑ": 2.1, "electron_masses_by_direction_mₑ": {"along b": 1.5, "at 9° from [101]": 2.0, "at 10° from [10−1]": 4.0}, "electron_density_of_states_mass_mₑ": 3.4, "effective_density_of_conduction_states_at_300_K_per_cm3": 1.5e+20, "distance_to_the_next_conduction_band_of_its_spin_eV": 0.03, "hole_mass_mₑ": 0.89, "hole_masses_by_direction_mₑ": {"at 26° from [101]": 0.43, "along b": 1.1, "at 6° from [10−1]": 6.9}, "hole_density_of_states_mass_mₑ": 1.2, "effective_density_of_valence_states_at_300_K_per_cm3": 3.1e+19, "distance_to_the_next_valence_band_of_its_spin_eV": 0.16}, "structure": {"cell": {"a": 11.731, "b": 5.283, "c": 8.289, "beta": 98.02}, "sites": [["Cu", "4c", 0.1423, 0, 0.4335], ["Cu", "4c", 0.2124, 0.5056, 0.1425], ["Co", "2a", 0, 0.0104, 0], ["Ge", "4c", 0.0743, 0.5206, 0.7192], ["S", "2b", 0, 0.2644, 0.5], ["S", "4c", 0.0713, 0.7604, 0.2147], ["S", "4c", 0.1432, 0.2577, 0.9251], ["S", "4c", 0.2166, 0.7507, 0.6452]], "relaxed_in": "r²SCAN", "starting_structure": "a calculated one from the Open Quantum Materials Database"}, "ground_state": {"method": "r²SCAN", "program": "dft", "energy_above_hull_meV_per_atom": 1, "magnetic_order": "antiferromagnetic"}, "notes_on_the_results": {"notes": ["The gap of these bands, 0.65 eV, is well under HSE06's, 1.65, but HSE06 can overstate the gaps of such compounds, so either may be the nearer.", "The magnetic cell is twice as large as the crystal's primitive cell. That folds the bands, so the next band can be the same one, brought from another wavevector.", "The remaining notes are on the crystal's structure and ground state.", "Without a U, the gap in r²SCAN of a compound with moments on an open d shell can be several times too narrow."]}, "run_times": {"this_property": ["r²SCAN single point with band energies, 9 runs (28 atoms, 96 k-points, spin-polarised): from 69 s (bands at 1 k-point) to 5.6 min (bands at 244 k-points) on 16 vCPUs (AMD EPYC), summing to 32 min.", "BoltzTraP2, band interpolation and Boltzmann transport (28 atoms, 14 bands, 565 irreducible k-points): 17 s on 4 vCPUs (Intel Xeon).", "Together these used 8.6 vCPU-hours."]}}